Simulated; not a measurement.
{"formula": "TiCd", "space_group": "P4/nmm", "property": "Bader charges", "method": {"name": "r²SCAN, with Bader's analysis of an all-electron density by linearised augmented plane waves (LAPW), on the structure that was relaxed by PAW", "program": "The DFT code, after a first analysis in the DFT code", "known_error": "LAPW is used since a first analysis by PAW showed a very flat density between the atoms. There a small change of the density can create, remove or multiply the electrons outside the atoms, and the DFT code warns that even a small error or strain can change an atom's charge by over 1 e. We give no figure for LAPW's own error, and these values are for one functional, one volume and one k-mesh, and for its default basis. A larger basis can still change or remove a faint maximum."}, "notes": ["A Bader charge is not an oxidation state: in a salt it's usually smaller, and in an alloy it also counts how the atoms share the space.", "Our own script averages the atoms' charges, and gives any maximum of the density on a bond between two like atoms of a non-metal or metalloid to those atoms.", "Electrons between the atoms, as in an electride, count as an atom's unless the density has a maximum there."], "caution": "The crystal's structure or ground state is in some doubt; see the notes after the results.", "values": {"mean_charges_e": {"Ti": 0.47, "Cd": -0.4}, "mean_basin_volumes_Å3": {"Ti": 15.5, "Cd": 21.8}, "electrons_outside_the_atoms_per_formula_unit": 0.07}, "structure": {"origin_choice": 2, "cell": {"a": 2.873, "c": 9.115}, "sites": [["Ti", "2c", 0.25, 0.25, 0.1124], ["Cd", "2c", 0.25, 0.25, 0.6328]], "relaxed_in": "r²SCAN", "starting_structure": "a measured one from the Crystallography Open Database"}, "ground_state": {"method": "r²SCAN", "program": "dft", "energy_above_hull_meV_per_atom": 0, "magnetic_order": "antiferromagnetic"}, "notes_on_the_results": {"notes": ["The density has maxima away from the nuclei, whose 0.07 electrons per formula unit belong to no atom.", "Those maxima are faint: on the way to a nearby nucleus the density falls by at most 0.2%. The charges of a formula unit's atoms add up to the electrons outside the atoms, and so depend on them too.", "A run by PAW on the same build, with a cutoff of 700 eV, has 0.07 electrons per formula unit outside the atoms, and the same charges within 0.01 e.", "The LAPW run was spin-polarised, and its cell of 4 atoms ended with an absolute magnetisation of 1.33 μB, for the first analysis's 1.30.", "The remaining notes are on the crystal's structure and ground state.", "Only some starts reach its moments, and DFT often gives such a metal moments that the real one lacks, so this one's may not be real."]}, "run_times": {"this_property": ["r²SCAN single point with Bader charges (4 atoms, 2,890 k-points, spin-polarised): 1.8 min on 4 vCPUs (AMD EPYC).", "r²SCAN all-electron LAPW single point with Bader charges (4 atoms, 2,890 k-points, spin-polarised): 9.0 min on 4 vCPUs (Intel Xeon).", "r²SCAN single point with Bader charges (4 atoms, 2,890 k-points, spin-polarised, 700 eV cutoff): 50 s on 4 vCPUs (Intel Xeon).", "Together these used 46 vCPU-minutes."]}}